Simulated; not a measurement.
{"formula": "AgHgSe", "space_group": "C2/m", "property": "spin–orbit splittings at the band edges", "method": {"name": "r²SCAN with spin–orbit coupling", "program": "dft", "known_error": "In our tests on 11 semiconductors with no atom heavier than tellurium, r²SCAN's split-off energies were typically 5% under the measured ones (in Carrier and Wei, arXiv:cond-mat/0403409), while its gaps are usually too narrow, and its spin splittings have had only one test against measurement (Sakano et al., arXiv:1205.3005)."}, "notes": ["The bands, and so the gap, were made self-consistent with spin–orbit coupling, with no atom moved.", "The crystal has an inversion, which with time reversal keeps every level twofold, so no band's spins are split.", "Coordinates of k are in the reciprocal axes of the conventional cell.", "The remaining notes are on the crystal's structure and ground state.", "r²SCAN+rVV10 puts Cu's and Ag's filled d levels too high, so such a compound's gap is typically 0.6 to 1.1 eV too narrow, and can close."], "values": {"r²SCAN_gap_without_the_coupling_eV": 0.76, "r²SCAN_gap_with_the_coupling_eV": 0.77, "valence_top_at": "near k = (0, 0.28, 0.5)", "conduction_bottom_at": "zone-boundary point k = (1, 0, −0.5)", "valence_spin_splitting_meV": 0, "valence_spin_splitting_coefficient_α_eV_Å": 0, "conduction_spin_splitting_meV": 0, "conduction_spin_splitting_coefficient_α_eV_Å": 0}, "structure": {"cell": {"a": 6.148, "b": 5.967, "c": 8.257, "beta": 103.69}, "sites": [["Ag", "4e", 0.25, 0.25, 0], ["Hg", "4i", 0.1401, 0, 0.4035], ["Se", "4i", 0.4429, 0, 0.2373]], "relaxed_in": "r²SCAN+rVV10", "starting_structure": "a calculated one from the Alexandria database"}, "ground_state": {"method": "r²SCAN+rVV10", "program": "dft", "energy_above_hull_meV_per_atom": 38, "magnetic_order": "none"}, "notes_on_the_results": {"notes": ["Without the coupling, neither edge is a threefold level that lies clear of the other bands, so no split-off energy is given."]}, "run_times": {"this_property": ["r²SCAN single point, 2 runs (6 atoms): 6 s (72 k-points) and 22 s (288 k-points) on 4 vCPUs.", "r²SCAN single point with band energies (6 atoms, 144 k-points, bands at 266 k-points): 8 s on 16 vCPUs (Intel Xeon).", "r²SCAN single point with band energies, 2 runs (6 atoms, 144 k-points): 12 s (bands at 15 k-points) and 30 s (bands at 45 k-points) on 4 vCPUs.", "r²SCAN+SOC single point with band energies (6 atoms, 128 k-points, with a search for the band edges over many further k-points): 13 s on 16 vCPUs (Intel Xeon).", "Together these used 10 vCPU-minutes."]}}